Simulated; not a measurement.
{"formula": "SrAu5", "space_group": "P6/mmm", "property": "relaxed structure and formation energy", "method": {"name": "r²SCAN", "program": "dft", "known_error": "On alloys and other crystals with few anions or none in our tests, it missed measured formation enthalpies by 0.05 eV per atom and volumes by 1.5% on average."}, "notes": ["A learned potential took the relaxation's first steps, and DFT finished it. No distortion of lower symmetry was looked for, except any that an order of spins or orbitals brings, so the crystal may be unstable against one.", "The values with spin–orbit coupling rest on a further run, with no atom moved. All the others leave it out.", "The hull is built from a list of measured and predicted phases of these elements, in the same method. Most of those were relaxed by a learned potential and then loosely by DFT, which in a few left the potential's cell as it was.", "In our tests the cohesive energies of 22 transition metals missed by 0.4 eV per atom on average, and a compound carries its elements' errors in proportion.", "The states at the Fermi level are averaged over about 0.1 eV.", "A label such as Au1 counts that element's sites, in the structure's order.", "The formation energy is relative to fcc Sr (ferromagnetic in r²SCAN, unlike the real metal; the moments lower it by about 8 meV per atom) and fcc Au."], "values": {"formation_energy_eV_per_atom": -0.484, "energy_above_hull_meV_per_atom": 0, "cohesive_energy_eV_per_atom": 3.64, "band_gap_eV": 0.0, "states_at_fermi_level_per_eV_per_atom": 0.34, "unenhanced_sommerfeld_coefficient_mJ_per_K2_per_mol_of_atoms": 0.79, "density_g_per_cm3": 13.92, "volume_Å3_per_atom": 21.32, "magnetic_order": "none", "formation_energy_with_spin_orbit_eV_per_atom": -0.49, "band_gap_with_spin_orbit_eV": 0.0, "states_at_fermi_level_with_spin_orbit_per_eV_per_atom": 0.35, "dimensions_of_bonding": 3, "is_polar": false, "nearest_neighbours_Å": {"Au–Au": 2.82, "Sr–Au": 3.27}, "neighbours": {"Sr": "18 Au (6 at 3.27 and 12 at 3.65 Å)", "Au1": "9 Au (6 at 2.82 and 3 at 3.27 Å) and 3 Sr at 3.27 Å", "Au2": "8 Au (4 at 2.82 and 4 at 2.83 Å) and 4 Sr at 3.65 Å [icosahedron]"}, "lowest_mixture_of_other_formulas": [{"formula": "Sr3Au11", "space_group": "Immm", "share_of_atoms": 0.563, "formation_energy_eV_per_atom": -0.559, "structure_is_from": "Alexandria"}, {"formula": "Sr2Au17", "space_group": "R-3m", "share_of_atoms": 0.437, "formation_energy_eV_per_atom": -0.305, "structure_is_from": "Alexandria"}], "energy_above_that_mixture_meV_per_atom": -36}, "measured": ["Measured at an unlisted temperature: a = 5.627 Å and c = 4.616 Å (Zeitschrift für Metallkunde 51, 404, 1960; COD 1510572). The relaxed volume is 1.1% larger.", "Measured: volume 21.10 Å³/atom (diffraction)."], "structure": {"cell": {"a": 5.662, "c": 4.607}, "sites": [["Sr", "1a", 0, 0, 0], ["Au", "2c", "1/3", "2/3", 0], ["Au", "3g", 0.5, 0, 0.5]], "relaxed_in": "r²SCAN", "before_relaxation": {"source": "a measured one from the Crystallography Open Database", "space_group": "P6/mmm", "cell": {"a": 5.627, "c": 4.616}, "sites": [["Sr", "1a", 0, 0, 0], ["Au", "2c", "1/3", "2/3", 0], ["Au", "3g", 0.5, 0, 0.5]]}}, "notes_on_the_results": {"notes": ["Learned potentials relaxed some other structures of this formula and put them higher, and DFT didn't calculate them, so one may still be lower. The nearest are in space groups F-43m and R32, and are estimated to lie about 20 and 195 meV per atom higher.", "The relaxed crystal is itself among the listed phases, one from the Materials Project, and the Materials Project or the COD lists a sample in its space group.", "No lower state came from starting with parallel spins."]}, "run_times": {"relaxation_and_ground_state": ["r²SCAN single point, 5 runs (6 atoms): from 7 s (392 k-points, light settings) to 35 s (392 k-points, spin-polarised, light settings) on 4 vCPUs, summing to 75 s.", "r²SCAN relaxation (6 atoms, 392 k-points, 7 steps): 47 s on 4 vCPUs (Intel Xeon).", "r²SCAN relaxation (6 atoms, 891 k-points, 5 steps): 18 s on 16 vCPUs (Intel Xeon).", "r²SCAN single point with band energies (6 atoms, 441 k-points, bands at 152 k-points): 17 s on 4 vCPUs (Intel Xeon).", "r²SCAN single point with density of states (6 atoms, 175 k-points, 1,400-point k-mesh for the density of states): 21 s on 4 vCPUs (Intel Xeon Platinum 8175M).", "r²SCAN+SOC single point with density of states (6 atoms, 175 k-points, 1,400-point k-mesh for the density of states): 2.0 min on 4 vCPUs (Intel Xeon 6975P-C).", "Together these used 23 vCPU-minutes."]}}